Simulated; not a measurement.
{"property": "adsorption energy", "adsorbate": "EtOH", "adsorbate_name": "ethanol", "adsorbate_formula": "C2H6O", "surface": "TiN(111), with a full layer of NH in the places of the next N", "series": ["Adsorption of water and the alcohols, ROH, on TiN(111), with a full layer of NH in the places of the next N, changing the group R", "Adsorption of ethyl compounds, EtX, on TiN(111), with a full layer of NH in the places of the next N, changing the head group X", "Adsorption of EtOH on NHx-ended nitrides, changing the nitride", "Adsorption of EtOH on TiN(111), changing how the surface is ended"], "definition": "The energy of the slab with one adsorbate, less those of the relaxed clean slab and the free adsorbate, so that a negative one means binding. It has no zero-point, thermal or spin–orbit term.", "method": "Plane-wave PAW DFT, with a dipole correction and Gaussian smearing of 0.2 eV, extrapolated to none. r²SCAN+rVV10 relaxed the slabs at a cutoff of 570 eV with a shifted 2×2 mesh, and their energies are single points with a shifted 3×3 mesh. rev-vdW-DF2 and vdW-DF2 each relaxed the lowest structure and its references again, with no search of its own (so a looser form may be lower in it) and with the slab scaled to its own lattice, at 510 eV (570 for vdW-DF2). The free adsorbate is in a box, at Γ with 0.01 eV of smearing, relaxed from a conformer that the learned potential OrbMol chose. The DFT code's cutoffs are the middle of a smooth edge, and its single points have its search for lower electronic states. The slab's runs have no spin.", "slab": "The slab was cut from the bulk crystal, with 7 atomic layers, of which 4 are Ti. The lowest 3 are held at the bulk's places. A held layer of O covers its back. Its cell has 48 Ti, 48 N, 12 H and 12 O, and one adsorbate on one side, which is 1.08 per nm².", "search": "The learned potential PET-MAD with D3 and another learned potential proposed poses from 240 starts and 48 further moves. DFT took a few steps in 10 trials, and went on to relax 4. The search was for the whole molecule, and didn't look for its reactions, whose products may lie much lower. Starts were put in contact, so a barrier may lie between the gas and a structure here.", "known_errors": "This sort of face wasn't checked against measurements. On others r²SCAN+rVV10 mostly bound small adsorbates too strongly, with mean errors of 23% for atoms, radicals and CO on bare metals, 31% for other molecules there and 41% on bare conducting compounds. Against the RPA on its own structures, on Cu, Ru, Mo and TiN, r²SCAN+rVV10 bound molecules more strongly by 0.42 eV on average (44%, in 38 cases), and atoms and radicals by 0.45 eV (12%, in 17). rev-vdW-DF2 did so by 21% and 13%. In 70 random cases, two searches that were at least as thorough as this one differed by over 0.05 eV in five (by up to 1.2 eV, or about 50%), and in a sixth only one of them found a minimum with the molecule whole. So a lower structure is missed in a few per cent or more. In 25 cases, 1.3 to 2 times the area moved the energy by 0.02 eV on average (1%), and 0.19 at most. On ten metallic faces two more held layers moved CO's and O's energies by 0.06 eV on average (2%), and by 0.13 at most.", "notes": ["The full, ordered layer is an idealised ending."], "adsorption_energy_eV": {"r²SCAN+rVV10": -0.49, "rev-vdW-DF2": -0.4, "vdW-DF2": -0.36}, "agreement": "The 3 functionals agree on the sign. They span 0.13 eV, or 27% of r²SCAN+rVV10's value.", "in_r²SCAN+rVV10": {"geometry": {"about": "A bond here is a distance within 0.4 Å of the sum of two covalent radii, or 0.3 Å with H.", "binding": "No atom of it is within bonding distance of the surface. It donates 1 hydrogen bond.", "hydrogen_bonds_ang": [{"adsorbate O–H···N": 2.25}], "height_of_its_lowest_O_over_the_outermost_N_ang": 2.61, "its_most_changed_bonds_free_and_adsorbed_ang": {"O–H": [[0.96, 0.971]], "C–C": [[1.509, 1.519]]}, "largest_move_in_the_slab_but_for_H_ang": {"Ti": 0.04}, "shortest_distance_to_its_periodic_images_ang": 7.54}, "parts_of_the_energy_eV": {"straining_the_slab": 0.06, "straining_the_adsorbate": 0.01, "joining_the_two_in_those_shapes": -0.56}, "rVV10's_term_within_the_whole_eV": -0.23, "bader_charges_e": {"net_on_the_adsorbate's_atoms": -0.03, "at_its_closest_bonds_before_and_after": {"adsorbate H (which had bonds to 1 O)": [0.56, 0.59], "surface N (which had bonds to 1 H and 3 Ti)": [-1.45, -1.47]}}, "dipole_of_the_free_adsorbate_debye": 1.54, "work_function_clean_and_covered_eV": [2.49, 2.85], "d_band_centre_of_the_clean_site_from_the_fermi_level_eV": {"Ti": 1.08}, "other_relaxed_structures": [{"binding": "No atom of it is within bonding distance of the surface. It donates 1 hydrogen bond.", "energy_from_the_same_zero_eV": -0.46}], "structure": {"about": "In Å, from the slab's nearest atom, with z along the outward normal.", "cell_ang": [[10.347, 0.0, 0.0], [-5.174, 8.961, 0.0], [0.0, 0.0, 31.0]], "adsorbate": ["C 1.38 0.66 2.33", "C 0.58 1.95 2.26", "O -0.68 1.79 1.62", "H 1.64 0.31 1.33", "H 0.79 -0.12 2.82", "H 2.30 0.80 2.89", "H 0.36 2.31 3.27", "H 1.17 2.73 1.75", "H -0.53 1.68 0.67"], "nearest_atoms_of_the_slab": ["H 0.00 0.00 0.00", "H -0.02 3.45 0.01", "H -2.61 1.77 0.03", "H 2.67 1.78 0.03", "N 0.03 0.26 -0.98", "H 2.63 -1.28 0.02", "N 0.03 3.26 -0.98", "N -2.56 1.76 -0.99", "N 2.62 1.76 -0.98", "N 2.62 -1.23 -0.99", "H 2.62 4.75 0.03", "Ti 0.90 1.77 -2.02", "Ti -1.70 0.28 -2.06", "Ti -1.69 3.25 -2.07", "H -2.56 -1.21 0.03", "H 0.04 -2.74 0.03", "H -2.55 4.71 0.03", "N 2.62 4.75 -0.99", "H 5.21 0.26 0.03", "Ti 0.91 -1.23 -2.08", "Ti 3.48 0.27 -2.05"]}}, "as_the_other_functionals_relaxed_it": {"rev-vdW-DF2": {"lattice_longer_by_percent": 0.1, "distance_from_its_H_to_Ti_ang": 3.06}, "vdW-DF2": {"lattice_longer_by_percent": 2.5, "binding": "No atom of it is within bonding distance of the surface, and it has no ordinary hydrogen bond.", "distance_from_its_H_to_H_ang": 1.98}}, "orbital_levels_from_the_vacuum_eV": {"about": "An empty level within 1.2 eV of the vacuum is left out.", "r²SCAN+rVV10": {"free_adsorbate": {"highest_filled": -6.51}}}, "runs_below": "They are those on the slab with its adsorbate, and any that ran out of memory. The references' had like inputs, and are left out with their warnings. The first steps were stopped after six on purpose, which the DFT code can call a failure.", "run_times": ["relaxations with a learned potential, and not DFT (129 atoms): 27 s on one shared H100.", "search for poses with the learned potential PET-MAD-S 1.6.0 and D3 (129 atoms): 1,032 s on 16 vCPUs (AMD EPYC).", "r²SCAN+rVV10 first steps from several poses in the DFT code, 3 runs (129 atoms): 814 to 1,240 s each on 8 vCPUs (AMD EPYC).", "r²SCAN+rVV10 relaxation, 2 runs (129 atoms): 96 to 1,071 s each on 8 vCPUs (AMD EPYC).", "run in the DFT code that needed more memory, 2 runs: 398 to 768 s each on 8 vCPUs (AMD EPYC).", "r²SCAN+rVV10 single point (129 atoms): 415 s on 16 vCPUs (AMD EPYC).", "r²SCAN+rVV10 single point, 2 runs (129 atoms): 554 to 706 s each on 8 vCPUs (AMD EPYC).", "rev-vdW-DF2 relaxation (129 atoms): 587 s on 8 vCPUs (AMD EPYC).", "rev-vdW-DF2 single point (129 atoms): 153 s on 8 vCPUs (AMD EPYC).", "vdW-DF2 relaxation (129 atoms): 667 s on 8 vCPUs (AMD EPYC).", "vdW-DF2 single point (129 atoms): 160 s on 8 vCPUs (AMD EPYC)."]}